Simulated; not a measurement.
{"formula": "Ca2LaTaO6", "space_group": "Pc", "property": "second-order optical susceptibility", "method": {"name": "r²SCAN perturbation theory to third order, for the electrons at low frequency with the ions held", "program": "The DFT code, with our own scripts for the figures over directions", "known_error": "In our tests on 17 crystals with gaps over 1.5 eV in r²SCAN, a main entry was typically 15% from the one measured with infrared light and at worst 3 times it, in NaNO₂, and small entries were far rougher."}, "notes": ["The response has local fields but no excitons, and keeps r²SCAN's own gap, which is about 4.6 eV on its k-mesh, though a mesh can miss the band edges.", "d is half of χ⁽²⁾, in Voigt's notation with x along a, y along b and z normal to both. Symmetry, and Kleinman's at low frequency, gives the entries that aren't listed, and all change sign in the inverted crystal.", "A powder's d is Kurtz and Perry's root mean square over orientations, which ignores phase matching. The largest d is a size, without its sign.", "Miller's ratio is the powder's d over the cube of the mean linear susceptibility.", "The values leave out spin–orbit coupling.", "The remaining notes are on the crystal's structure and ground state.", "In a wide-gap oxide of Ti, V, Nb, Ta, Mo or W, the gap in r²SCAN is typically 0 to 15% below the measured edge of absorption, by our tests."], "values": {"powder_d_pm_per_V": 1.8, "largest_d_with_pump_and_harmonic_polarised_alike_pm_per_V": 2.76, "light_polarised_for_that_d": "at θ = 54° from z and φ = 103° from x", "d_pm_per_V": {"d32": 2.04, "d31": -1.55, "d11": 1.0, "d12": -0.95, "d13": -0.86, "d33": 0.69}, "refractive_indices_for_light_polarised": {"at θ = 20° from z and φ = 180° from x": 2.003, "along b": 2.032, "at θ = 70° from z and φ = 0° from x": 2.044}, "miller_ratio_pm_per_V": 0.06}, "structure": {"cell": {"a": 5.661, "b": 5.901, "c": 9.926, "beta": 124.64}, "sites": [["Ca", "2a", 0, 0.1954, 0], ["Ca", "2a", 0.2287, 0.2478, 0.7458], ["La", "2a", 0.4611, 0.3029, 0.4909], ["Ta", "2a", 0.7268, 0.2476, 0.2435], ["O", "2a", 0.0669, 0.068, 0.2984], ["O", "2a", 0.3899, 0.4278, 0.1931], ["O", "2a", 0.4829, 0.0307, 0.6759], ["O", "2a", 0.6167, 0.2979, 0.0162], ["O", "2a", 0.8459, 0.1951, 0.4742], ["O", "2a", 0.9691, 0.4708, 0.8132]], "relaxed_in": "r²SCAN", "starting_structure": "a calculated one from the Materials Project"}, "ground_state": {"method": "r²SCAN", "program": "dft", "energy_above_hull_meV_per_atom": 0, "magnetic_order": "none"}, "run_times": {"this_property": ["r²SCAN DFPT Raman tensors and χ⁽²⁾ with their ground state (20 atoms, 18 k-points, further k-points of its own for the field's response): 64 s on 16 vCPUs (AMD EPYC)."]}}